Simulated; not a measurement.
{"title": "Diffusion of Be through WC, by W vacancies", "series": ["Be in conducting carbides, on a metal's site", "Guests in WC, on the W site"], "method": "Plane-wave PAW DFT in our DFT code, in a neutral periodic cell of the ideal crystal, of fixed size, at 0 K, with no zero-point energy or spin–orbit coupling. The learned potential PET-OMat-S 1.0 proposed starting structures, and gives none of the values. r²SCAN relaxed them with quicker settings: a 2×2×2 k-mesh, a smearing of 0.2 eV, coarser grids, larger cores for a host's late metals, and plane waves that fade out around 390 eV. r²SCAN's energies are single points at those structures, on a 6×6×6 mesh (interpolated from a coarser one) with that cutoff at 390 eV and a search for lower electronic and magnetic states, and are extrapolated from a smearing of 0.1 eV to none. PBEsol, RPBE and optB86b-vdW gave single points on the coarse mesh, with spin only where r²SCAN has moments and with those structures stretched to each one's own lattice, and take r²SCAN's correction for the mesh.", "search": "The potential found 25 forms and tried 128 paths between them. r²SCAN then made 23 relaxations, screened the saddles that could matter by single points, and made 15 climbing-image elastic bands, from bent starts. No saddle's vibrations were calculated. The search allows one vacancy, within 5.2 Å of the guest, and at most one host atom on a wrong site, so it leaves out clusters of vacancies. This is diffusion through the perfect lattice, while in a real film grain boundaries are often much faster.", "definitions": "The migration barrier is the highest saddle of the lowest path found on which the guest can travel without end, over the defect's lowest form. The pair has to travel as a whole, so the vacancy must also get round the guest, or leave it and come back. A binding energy is positive where the two attract. The activation energies are the highest saddle over the lone guest on its site, with and without the cost of making the vacancy, and hold at low temperature while few guests are paired. But where a vacancy costs less than the binding energy, most guests on these sites are paired in equilibrium, so the one with equilibrium vacancies counts from the pair, and equals the migration barrier. Clusters aren't allowed for. A guest that prefers another sort of site has to pay that difference too. A removed host atom goes to a reservoir at either of two limits. Each is where the host meets that pure element (body-centred cubic W; diamond) or, if that comes first, where the other element's vacancies cost nothing. Each method has its own limits, which are named as in r²SCAN. These are outer bounds, which ignore antisites, the host's other compounds and any that the guest would form. A relaxation volume is by how much the defect would swell the crystal at a fixed shape (which the bulk modulus also assumes), and directions are on the conventional cell's three axes.", "known_errors": "Against measurements, the main method's activation energies with equilibrium vacancies, taken at a pure element's chemical potential or midway between the two and not at these records' narrower limits, were 51% off on average (2.25 eV, and at worst 101% too high, for Mo in MoSi₂) for 10 cases in TiC, ZrC, NbC, NiAl, MoSi₂, TiSi₂, CoSi₂ and TiN, and 9 were too high. That misses our mark for the values. The other functionals erred alike. The cell's size and the search's limits explain a part. The rest, which wasn't tested, is probably that real samples are off stoichiometry, and diffuse by clusters of defects or along boundaries. So diffusion in a real film may be many decades faster. The barrier wasn't checked apart from the other terms. In tests, a final mesh 1.6 times as dense moved 9 barriers by 0.01 eV on average (0.4% of their size, and 0.03 eV at most), and 21 vacancies' formation energies by 0.03 eV on average (1.4% of their size, and 0.13 eV at most). Cells of twice the size moved 14 barriers by 0.09 eV on average (3.0% of their size, and 0.39 eV at most), and 12 vacancies' formation energies by 0.07 eV on average (2.3% of their size, and 0.29 eV at most). VASP in our DFT code's place moved 7 barriers by 0.01 eV on average (0.3% of their size, and 0.02 eV at most), and 4 vacancies' formation energies by 0.01 eV on average (0.3% of their size, and 0.02 eV at most). The search can miss a lower path or form. Of 53 routes that a test searched again, twice as hard and with other potentials, 4 ended with a saddle or a resting form over 0.1 eV lower, and 2 with one that much higher, by up to 23% of the barrier. Binding energies are less sure in proportion. The denser mesh moved 7 of them by 0.03 eV on average (9% of their size, and 0.06 eV at most), and the larger cells moved 10 by 0.04 eV (10%, and 0.14 eV at most).", "doubts": ["Some of these results are doubtful; see the notes after them."], "host": {"name": "WC", "structure": "WC type", "space_group": "P-6m2 (187)", "r²SCAN lattice constants, Å": [2.913, 2.913, 2.836], "r²SCAN bulk modulus, GPa": 404, "supercell": "128 sites, at least 11.34 Å from their images", "formation energy, eV per atom": {"r²SCAN": -0.23, "PBEsol": -0.25, "RPBE": -0.2, "optB86b-vdW": -0.25}, "r²SCAN mean Bader charges, e": {"W": 1.49, "C": -1.49}, "r²SCAN chemical potentials, in eV from the pure elements'": {"W-rich": {"W": 0.0, "C": -0.46}, "C-rich": {"W": -0.46, "C": 0.0}}}, "values": {"migration barrier, eV": {"r²SCAN": 3.37, "PBEsol": 3.6, "RPBE": 3.33, "optB86b-vdW": 3.41}, "vacancy's formation energy, eV": {"against pure W": {"r²SCAN": 6.5, "PBEsol": 6.75, "RPBE": 6.06, "optB86b-vdW": 6.54}, "W-rich": {"r²SCAN": 6.5, "PBEsol": 6.75, "RPBE": 6.06, "optB86b-vdW": 6.54}, "C-rich": {"r²SCAN": 6.04, "PBEsol": 6.26, "RPBE": 5.66, "optB86b-vdW": 6.05}}, "activation energy with equilibrium vacancies, eV": {"W-rich": {"r²SCAN": 8.79, "PBEsol": 9.28, "RPBE": 8.34, "optB86b-vdW": 8.96}, "C-rich": {"r²SCAN": 8.32, "PBEsol": 8.79, "RPBE": 7.94, "optB86b-vdW": 8.47}}, "binding energy of the lowest pair, eV": {"r²SCAN": 1.09, "PBEsol": 1.07, "RPBE": 1.05, "optB86b-vdW": 0.99}, "activation energy at a fixed concentration of vacancies, eV": {"r²SCAN": 2.28, "PBEsol": 2.53, "RPBE": 2.28, "optB86b-vdW": 2.42}, "r²SCAN binding energy of a pair 5.05 Å apart, partly with the quicker settings, eV": 0.22, "the path's highest hop that moves the guest": {"in which": "the guest moves 2.88 Å", "its top over the lowest pair, eV": {"r²SCAN": 0.68, "PBEsol": 0.81, "RPBE": 0.73, "optB86b-vdW": 0.63}}, "directions": "That barrier is for travel within the (0 0 1) plane or any equivalent. A vacancy that goes further than 5.2 Å from the guest wasn't tried, and might open more directions at that barrier.", "migration barrier in all three dimensions (an upper bound), eV": {"r²SCAN": 4.26, "PBEsol": 4.3, "RPBE": 3.99, "optB86b-vdW": 4.1}, "agreement": "r²SCAN, PBEsol, RPBE and optB86b-vdW put the migration barrier from 3.33 to 3.60 eV, a spread of 8% of r²SCAN's value."}, "rates": {"about": "Each is log₁₀ of a rate in s⁻¹, as ν exp(−E/kT) with that functional's energy. ν is 3.1 THz, the frequency in a sine-shaped well of the limiting hop's r²SCAN height, length and mass. That leaves out the entropy and the number of equivalent hops, which can add two or more decades, and an error of 0.1 eV is 0.75 decades at 400 °C.", "one pair's passages over the highest saddle": {"100 °C": {"r²SCAN": -33.1, "PBEsol": -36.2, "RPBE": -32.5, "optB86b-vdW": -33.5}, "400 °C": {"r²SCAN": -12.8, "PBEsol": -14.5, "RPBE": -12.4, "optB86b-vdW": -13.0}, "800 °C": {"r²SCAN": -3.3, "PBEsol": -4.4, "RPBE": -3.1, "optB86b-vdW": -3.5}}}, "the lowest form, in r²SCAN": {"form": "The guest is on a site of W, 0.6 Å from its centre. Empty or shared sites: C (2.6 Å from the guest), W (3.4 Å from the guest). An atom of C (2.2 Å from the guest) lies off the sites, 1.38 Å from an atom of C.", "guest's nearest atoms' distances, Å": {"C": [1.84, 1.89, 1.9, 2.17], "W": [2.3]}, "guest's Bader charge, e": 1.65, "guest's Bader volume, Å³": 2.0, "guest's moment, μB": 0.0, "relaxation volume, Å³": -3.6, "atoms around the guest (x y z from it, Å)": "C -1.42 -0.81 0.85; C 1.48 -0.81 0.87; C 0.03 1.69 0.87; C 0.76 0.44 -1.98; W 0.03 0.02 2.30; C 1.47 -0.74 -2.04; C 0.10 1.65 -2.04; W 1.47 -2.46 -0.59; W -1.40 2.51 -0.59; W -1.45 -2.48 -0.58; W -2.88 -0.01 -0.58; W 2.95 0.03 -0.59; W 1.50 2.54 -0.59; C 0.03 -3.32 0.82; C -2.87 1.69 0.82"}, "the highest saddle, in r²SCAN": {"on a hop in which": "an atom of W moves 2.8 Å", "that atom's nearest atoms' distances, Å": {"C": [1.91, 1.92, 2.44, 2.46]}, "guest's nearest atoms' distances, Å": {"C": [1.93, 1.93, 2.31, 2.35, 2.35]}, "guest's Bader charge, e": 1.65, "guest's Bader volume, Å³": 2.2, "guest's moment, μB": 0.0, "relaxation volume, Å³": -1.4, "atoms around the guest (x y z from it, Å)": "C 0.31 1.52 -1.15; C -1.16 -1.03 -1.15; C 1.69 -0.98 -1.24; C 0.32 1.56 1.73; C -1.19 -1.06 1.73; W 0.31 -0.18 -2.54; W -1.12 2.34 0.29; W -2.59 -0.20 0.29; C 1.71 -0.98 1.83; W -1.10 -2.71 0.29; W 1.80 2.31 0.29; W 0.30 -0.18 3.07; W 2.63 -1.65 0.30; C -2.59 1.49 -1.13; C -2.59 1.49 1.69"}, "path": {"about": "Energies here are r²SCAN's with the quicker settings, over form A, which is the lowest with the final ones. These hops can be repeated without end, and each round advances the guest by 2.52 Å along [2 1 0] on average.", "forms": {"A": {"energy, eV": 0.0, "form": "The guest is on a site of W, 0.6 Å from its centre. Empty or shared sites: C (2.6 Å from the guest), W (3.4 Å from the guest). An atom of C (2.2 Å from the guest) lies off the sites, 1.38 Å from an atom of C."}, "B": {"energy, eV": 0.35, "form": "The guest is on a site of W, 0.37 Å from its centre. Empty site: W (2.9 Å from the guest)."}, "C": {"energy, eV": 2.06, "form": "The guest is on a site of W, 0.65 Å from its centre. Empty or shared sites: W (3.3 Å from the guest), W (3.6 Å from the guest). An atom of W (2.5 Å from the guest) lies off the sites, 2.05 Å from an atom of C."}}, "hops": [{"from": "B", "to": "B", "in which": "an atom of W moves 2.8 Å", "top, eV": 3.31}, {"from": "B", "to": "C", "in which": "an atom of W moves 1.5 Å", "top, eV": 2.61}, {"from": "C", "to": "B", "in which": "an atom of W moves 1.67 Å", "top, eV": 2.61}, {"from": "B", "to": "B", "in which": "the guest moves 2.88 Å", "top, eV": 0.63}]}, "notes_on_the_results": {"doubts": ["In r²SCAN the guest and a vacancy on the W sites still attract by 0.22 eV when 5.05 Å apart. If that comes from the cell's size, that site's solution, binding and activation energies are off by up to as much.", "The host's atoms are arranged otherwise in the lowest pair than round the lone vacancy. The other methods take r²SCAN's choice for each, which may itself make their binding energies differ."]}, "run_times": ["r²SCAN relaxation of the perfect supercell, in our DFT code (128 atoms): 47 s on 16 vCPUs (AMD EPYC).", "r²SCAN single points at the full cutoff, on the fine mesh with a search for lower electronic states, and on the coarse mesh, in our DFT code, 2 runs (127 to 128 atoms): 577 to 744 s each on 16 vCPUs (AMD EPYC).", "single points in PBEsol, RPBE, optB86b-vdW, in our DFT code, 2 runs (127 to 128 atoms): 96 to 97 s each on 8 vCPUs (AMD EPYC).", "relaxations of a reference crystal or molecule in each functional, in our DFT code, 8 runs (1 to 8 atoms): 4 to 17 s each on 8 vCPUs (AMD EPYC).", "a search for forms and paths with the learned potential PET-OMat-S 1.0, which only proposes structures (127 atoms): 2,235 s on 8 vCPUs (AMD EPYC).", "a stretch of the search for the lowest path, which is many r²SCAN relaxations and elastic bands, in our DFT code (127 atoms): 294 s on one H100.", "r²SCAN single points at the full cutoff, on the fine mesh with a search for lower electronic states, and on the coarse mesh, in our DFT code, 5 runs (127 to 128 atoms): 30 to 37 s each on one H100.", "single points in PBEsol, RPBE, optB86b-vdW, in our DFT code, 2 runs (127 to 128 atoms): 13 to 41 s each on one H100.", "a search for single sites' forms with the learned potential PET-OMat-S 1.0, which only proposes structures, 2 runs (127 to 128 atoms): 104 to 351 s each on 4 vCPUs (AMD EPYC).", "r²SCAN relaxations of one site, in our DFT code, 2 runs (127 to 128 atoms): 47 to 84 s each on 8 vCPUs (AMD EPYC, AMD EPYC 9755)."]}